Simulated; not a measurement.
{"formula": "GaAl3N4", "space_group": "Pmn2_1", "property": "Seebeck coefficient against doping and temperature", "of": {"carriers": "holes"}, "method": {"name": "Boltzmann equation at a constant relaxation time, on r²SCAN's bands with spin–orbit coupling", "program": "The DFT code and BoltzTraP2 26.3.1"}, "notes": ["BoltzTraP2 interpolated the bands from 147 k-points that symmetry leaves distinct, and misses further points near the edges by about 1 meV.", "Each mass is that of one parabolic band with as many holes and the same conductivity or Seebeck coefficient.", "The values without an axis are for grains of all orientations side by side.", "While one sign of carrier conducts, the coefficient depends on how the relaxation time changes with energy, and not on its length. The second set of values has scattering in proportion to the density of states, which in doped crystals missed measurements by more, nearly always falling short, and sometimes had the wrong sign.", "Doping only moves the Fermi level in the static crystal's bands, which is crude at 10²¹ per cm³. Phonon drag and polarons are left out, and whether the crystal can be so doped or so heated isn't calculated.", "The remaining notes are on the crystal's structure and ground state.", "The gap in r²SCAN is typically 20 to 30% too narrow, by our tests."], "caution": "Some of these results are doubtful; see the notes after them.", "structure": {"cell": {"a": 6.248, "b": 5.41, "c": 5.039}, "sites": [["Ga", "2a", 0, 0.1661, 0], ["Al", "2a", 0, 0.8314, 0.4996], ["Al", "4b", 0.2499, 0.3339, 0.4995], ["N", "2a", 0, 0.1651, 0.3899], ["N", "2a", 0, 0.8248, 0.876], ["N", "4b", 0.2444, 0.6631, 0.3758]], "relaxed_in": "r²SCAN", "starting_structure": "a calculated one from the Alexandria database"}, "values": {"net_doping_per_cm3": [1e+18, 1e+19, 1e+20, 1e+21], "seebeck_coefficient_microvolt_per_K": {"300 K": [550, 354, 175, 92], "600 K": [692, 495, 305, 159], "900 K": [777, 579, 384, 209]}, "seebeck_coefficient_with_scattering_by_density_of_states_microvolt_per_K": {"300 K": [483, 287, 107, 15], "600 K": [589, 391, 200, 64], "900 K": [666, 468, 274, 114]}, "seebeck_coefficient_by_axis_microvolt_per_K": {"a": {"300 K": [598, 402, 223, 120], "600 K": [746, 548, 355, 181], "900 K": [809, 611, 414, 225]}, "b": {"300 K": [594, 398, 219, 120], "600 K": [748, 550, 358, 188], "900 K": [814, 616, 419, 230]}, "c": {"300 K": [536, 340, 157, 67], "600 K": [660, 463, 273, 135], "900 K": [748, 550, 356, 189]}}, "conductivity_over_relaxation_time_1e18_per_ohm_m_s": {"300 K": [0.025, 0.25, 2.2, 14], "600 K": [0.018, 0.18, 1.7, 14], "900 K": [0.015, 0.15, 1.4, 13]}, "conductivity_over_relaxation_time_by_axis_1e18_per_ohm_m_s": {"a": {"300 K": [0.0088, 0.089, 0.91, 10], "600 K": [0.0099, 0.099, 1.0, 11], "900 K": [0.01, 0.1, 1.0, 10]}, "b": {"300 K": [0.0088, 0.088, 0.9, 9.9], "600 K": [0.0097, 0.097, 0.98, 10], "900 K": [0.01, 0.1, 1.0, 10]}, "c": {"300 K": [0.057, 0.56, 4.8, 23], "600 K": [0.033, 0.33, 3.1, 21], "900 K": [0.024, 0.24, 2.3, 19]}}, "fermi_level_below_the_valence_band_top_eV": {"300 K": [-0.1, -0.04, 0.03, 0.15], "600 K": [-0.28, -0.16, -0.04, 0.12], "900 K": [-0.49, -0.31, -0.13, 0.08]}, "conductivity_mass_in_electron_masses": {"300 K": [1.1, 1.1, 1.3, 2.0], "600 K": [1.6, 1.6, 1.7, 2.0], "900 K": [1.9, 1.9, 2.0, 2.1]}, "seebeck_mass_in_electron_masses": {"300 K": [1.6, 1.6, 1.7, 3.3], "600 K": [2.3, 2.3, 2.5, 3.3], "900 K": [3.0, 3.0, 3.1, 3.5]}, "highest_power_factor_over_relaxation_time_1e10_W_per_m_K2_s": {"300 K": 12, "600 K": 35, "900 K": 58}, "doping_at_that_power_factor_per_cm3": {"300 K": 1e+21, "600 K": 1e+21, "900 K": 1e+21}, "seebeck_coefficient_at_that_power_factor_microvolt_per_K": {"300 K": 92, "600 K": 159, "900 K": 209}, "with_a_coefficient_of_at_least_100_microvolt_per_K": {"highest_power_factor_over_relaxation_time_1e10_W_per_m_K2_s": {"300 K": 9.7}, "doping_at_that_power_factor_per_cm3": {"300 K": 6e+20}, "seebeck_coefficient_at_that_power_factor_microvolt_per_K": {"300 K": 100}}, "gap_of_these_bands_eV": 4.18}, "ground_state": {"method": "r²SCAN", "program": "dft", "energy_above_hull_meV_per_atom": 2, "magnetic_order": "none"}, "notes_on_the_results": {"notes": ["The bands have a gap of 4.18 eV, against a gap of 4.18 eV without spin–orbit coupling.", "Within 0.3 eV of their top, the valence bands have maxima at Γ (one valley), at Γ (one valley, 0.11 eV lower) and at Γ (one valley, 0.13 eV lower).", "The highest power factor is sought among the dopings of 10¹⁷ to 10²¹ per cm³ that give the coefficient the carriers' own sign, and leave the Fermi level within 0.5 eV of the gap. At 300, 600 and 900 K it is still rising at one of those limits. At 300 K its coefficient is under 100 μV/K in size, so the carriers' own conduction of heat would leave a poor thermoelectric."], "on_the_method": {"known_error": "In our only tests with gaps over 1 eV in r²SCAN, on three oxides and TiCoSb, whose gaps reach 2.2 eV, it fell short of all 14 measured coefficients, typically by a third."}}, "run_times": {"this_property": ["r²SCAN+SOC single point with band energies, 3 runs (16 atoms, 54 k-points): from 15 s (bands at 40 k-points) to 22 s (bands at 77 k-points) on 16 vCPUs (AMD EPYC), summing to 57 s.", "BoltzTraP2, band interpolation and Boltzmann transport (16 atoms, 18 bands, 147 irreducible k-points): 10 s on 4 vCPUs (Intel Xeon).", "BoltzTraP2, band interpolation and search for valleys (16 atoms, 18 bands, 147 irreducible k-points): 5 s on 4 vCPUs (Intel Xeon).", "Together these used 16 vCPU-minutes."]}}